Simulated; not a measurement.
{"film": "hydrogenated amorphous carbon (a-C:H) with 36% H", "gas": "CO₂", "method": "Plane-wave PAW DFT in VASP 6.6.1, at Γ, in fixed periodic cells with one neutral molecule or atom of the gas. The learned potential PET-MAD-S 1.6, with D3, proposed the sites and paths, and chose the optimiser's steps. Any structure here was then relaxed on r²SCAN+rVV10's own forces, with a cutoff of 400 eV and VASP's standard PAW datasets for most non-metals. Those settings also gave the vibrations, and leave multiple bonds such as N₂'s about 1% too long. Energies are single points at those structures, with more accurate datasets and a cutoff of 600 eV, in r²SCAN+rVV10, rev-vdW-DF2, PBE0-D3(BJ) and r²SCAN. The last lacks long-range dispersion, and any of them may prefer another site or path than the first's. Spin is assumed to be absent. Energies have no zero-point or thermal term, unless they say so.", "cells": "The film is modelled by 5 periodic cells, with no surface, which were chosen from 12 for a low energy and a wide gap. Each was built from chosen groups, with no dangling bond, by Wooten, Winer and Weaire's bond switching on our own rough springs, at a chosen 1.75 g/cm³, so its chemistry is assumed, and a deposited film has more defects. The learned potential PET-MAD-S 1.6 then relaxed each, with or without a brief anneal, and kept whichever of 20 or more local disturbances lowered it, and r²SCAN+rVV10 relaxed it to zero stress. This case tried 5 of them, with their atoms relaxed again in VASP.", "check_against_measurements": "This case has no verdict of its own. r²SCAN+rVV10's medians, with zero-point energy, were compared with measurements by marks that were set beforehand. For He, Ne, H₂, O₂, Ar and N₂ in plain, melt-quenched amorphous SiO₂ they're 0.07 eV from silica glass's heats of solution on average, and five bind too strongly. That passes the mark of 0.1 eV, but is 64% of their mean size, so it shows little more than that they're small. SiO₂ of ordinary density that was built by bond switching does the same.", "known_errors": "These are in r²SCAN+rVV10, with percentages of the values' mean size. A case's cells scatter by 0.12 eV (33%) on average, as a standard deviation, so a median of five is itself rough. In cells of 22 films, nearly all of light elements, eight k-points, relaxing at the final settings, or single points in a second code (our DFT code) each moved the value by at most 0.006 eV (under 2%) on average, as did eight copies of the cell with one molecule, in the learned potential. A harder search from another seed found a site more than 0.05 eV lower in 1 of 30 cells, by 0.38 eV (57% of that one).", "film_alone": {"atoms_in_a_cell": {"C": 96, "H": 54}, "density_g_per_cm3": 1.79, "median_gap_at_Γ_eV": {"r²SCAN+rVV10": 2.04, "rev-vdW-DF2": 1.89, "PBE0-D3(BJ)": 3.52, "r²SCAN": 2.05}}, "definitions": "A cell's energy of solution is that of moving one molecule or atom from the vacuum to the lowest site found in that cell, and is negative where it binds. The gas has to stay whole, with no new covalent bond, though it may bind to a metal's ion, and H₂O, NH₃, HF and H₂ to any cation. The potential relaxed it from dozens of starts in each cell, and r²SCAN+rVV10 from the lowest few of those. A real film also has rare sites that cells so small lack, which could hold the first of a gas more tightly. The gas's vibrations are harmonic, with the film held. One whose force constant is negative or under 0.05 eV/Å² is listed as soft, and is raised to that wherever it's used. The film's strain energy is that of its atoms as they stand, with the gas taken away, minus the relaxed film's. Two of the film's atoms count as bonded up to 0.33 Å beyond their covalent radii's sum, but not a metal to a metal, Si or Ge, nor two cations that only share an edge. A bond is listed as broken or made only if their distance also changes by more than 0.5 Å.", "cells_with_a_value": 5, "doubts": ["Some of these results are doubtful; see the notes after them."], "free_gas_in_r²SCAN+rVV10": {"bonds_Å": [1.168, 1.168], "wavenumbers_per_cm": [650, 650, 1350, 2420]}, "median_energy_of_solution_eV": {"r²SCAN+rVV10": -0.45, "rev-vdW-DF2": -0.37, "PBE0-D3(BJ)": -0.37, "r²SCAN": -0.1}, "methods_with_dispersion_agree": {"on_the_sign": true, "spread_eV": 0.08, "as_a_percent_of_r²SCAN+rVV10's": 18}, "r²SCAN+rVV10's_median_with_the_gas's_zero-point_energy_eV": -0.43, "by_cell": {"cell 1": {"energy_above_the_free_gas_eV": {"r²SCAN+rVV10": -0.3, "rev-vdW-DF2": -0.14, "PBE0-D3(BJ)": -0.17, "r²SCAN": 0.09}, "r²SCAN+rVV10": {"zero-point_energy_above_the_free_gas's_eV": 0.03, "gas's_wavenumbers_per_cm": [80, 100, 120, 150, 170, 600, 620, 1350, 2400], "gas's_bonds_Å": [1.167, 1.169], "nearest_contacts_Å": "O···H 2.31, O···H 2.36, O···H 2.39, O···H 2.40, O···H 2.46, O···H 2.51", "gas's_Bader_charge": -0.06, "from_its_centre_to_the_untouched_film's_nearest_atom_Å": 2.25, "film's_largest_move_Å": "H 0.28", "film's_strain_energy_eV": 0.05, "film's_bonds_changed": "none", "gas's_atoms_from_its_centre_Å": "C 0.00 0.00 0.02; O -0.26 -1.13 0.13; O 0.26 1.13 -0.15", "film's_atoms_within_4_Å_of_that_centre": "H -1.81 0.90 -1.32; H 0.28 -0.84 -2.39; H -0.33 0.91 -2.52; H 1.82 -0.10 -2.04; H 1.71 -1.77 1.26; H -2.01 1.84 0.66; H -0.02 1.88 2.26; H 1.94 1.94 1.37; C 1.31 -0.81 -2.71; C -0.37 1.09 2.92; H -2.31 -1.72 -1.26; C 0.25 -0.07 3.14; H -1.28 -1.34 -2.58; C -2.86 0.65 -1.40; H -1.02 -2.03 2.40; C 2.21 -1.35 2.13; C 1.61 -0.52 2.99; H -0.52 -3.29 0.92; H 3.04 1.72 0.00; C -3.07 1.61 0.88; C -2.31 -1.56 -2.34; C -2.99 0.59 1.98; H 2.48 -2.79 -0.14; C 2.77 2.39 0.83; C -0.46 1.42 -3.48; C -3.65 1.07 -0.41; C -3.22 -0.73 2.00; C 1.93 -2.16 -2.61"}}, "cell 2": {"energy_above_the_free_gas_eV": {"r²SCAN+rVV10": -0.51, "rev-vdW-DF2": -0.41, "PBE0-D3(BJ)": -0.38, "r²SCAN": -0.13}, "r²SCAN+rVV10": {"zero-point_energy_above_the_free_gas's_eV": 0.02, "gas's_wavenumbers_per_cm": [40, 70, 80, 100, 130, 610, 630, 1350, 2390], "gas's_bonds_Å": [1.17, 1.17], "nearest_contacts_Å": "O···H 2.46, O···H 2.50, O···H 2.67, O···H 2.67, O···H 2.73, O···H 2.75", "gas's_Bader_charge": -0.04, "from_its_centre_to_the_untouched_film's_nearest_atom_Å": 2.69, "film's_largest_move_Å": "H 0.06", "film's_strain_energy_eV": 0.01, "film's_bonds_changed": "none", "gas's_atoms_from_its_centre_Å": "C -0.01 -0.01 0.01; O 0.23 0.67 0.93; O -0.23 -0.66 -0.94", "film's_atoms_within_4_Å_of_that_centre": "H -1.21 2.44 -0.09; H 0.14 1.82 -2.09; H 0.32 -2.78 0.19; H 1.93 -1.98 0.59; H 2.61 0.78 -0.86; H -2.91 0.22 -0.77; H 1.48 2.69 -0.28; C 0.82 -1.98 2.46; H -0.71 0.11 3.36; C 2.00 -2.32 1.63; H 2.43 0.07 2.52; H 1.57 -1.10 -2.95; H -2.13 1.14 -2.61; C -3.54 -0.49 -0.19; C -2.57 -2.34 0.94; C -3.35 -0.20 1.32; C -3.05 -1.92 -0.31; C -2.78 -1.39 1.88; C -0.34 -2.62 2.58; C -1.31 3.45 -0.51; H -1.09 -3.33 -1.27; C 0.06 2.84 -2.52; C 3.47 0.58 -1.49; H 1.30 1.03 3.45; C 0.11 -3.82 0.42; H -0.21 3.36 1.86; H 3.09 1.45 1.83; H 2.87 -1.78 2.02; C 1.03 -1.09 3.64; C 1.91 0.13 3.48; C 1.29 3.76 -0.47"}}, "cell 3": {"energy_above_the_free_gas_eV": {"r²SCAN+rVV10": -0.45, "rev-vdW-DF2": -0.37, "PBE0-D3(BJ)": -0.37, "r²SCAN": -0.1}, "r²SCAN+rVV10": {"zero-point_energy_above_the_free_gas's_eV": 0.02, "gas's_wavenumbers_per_cm": [40, 60, 80, 100, 100, 620, 630, 1350, 2400], "gas's_bonds_Å": [1.169, 1.169], "nearest_contacts_Å": "O···H 2.48, C···H 2.50, O···H 2.51, O···H 2.52, O···H 2.55, O···H 2.67", "gas's_Bader_charge": -0.03, "from_its_centre_to_the_untouched_film's_nearest_atom_Å": 2.44, "film's_largest_move_Å": "H 0.09", "film's_strain_energy_eV": 0.01, "film's_bonds_changed": "none", "gas's_atoms_from_its_centre_Å": "C 0.00 0.00 0.00; O 1.00 -0.11 -0.59; O -1.01 0.11 0.59", "film's_atoms_within_4_Å_of_that_centre": "H 0.54 2.17 1.12; H -0.46 0.15 -2.89; H 2.40 -1.22 1.18; H -2.06 1.13 -1.82; H 1.04 -2.78 -0.39; H -2.37 2.09 -0.02; H -2.00 -1.55 2.21; H 2.65 1.99 -0.62; H -1.50 -2.82 1.15; C 1.31 2.80 1.57; H 1.40 1.92 -2.57; H -1.05 -0.64 3.32; H 2.97 1.46 1.30; H 2.23 -0.35 -2.81; C -0.25 1.03 -3.48; C 2.47 -2.06 1.89; H 2.50 0.19 2.76; H -0.33 3.17 -1.95; H 0.21 -1.72 -3.40; C 1.33 -3.61 0.28; C 1.51 -3.14 1.68; H -2.81 0.43 2.67; C -2.06 -2.62 2.06; H -3.26 1.69 1.46"}}, "cell 4": {"energy_above_the_free_gas_eV": {"r²SCAN+rVV10": 0.08, "rev-vdW-DF2": 0.2, "PBE0-D3(BJ)": 0.23, "r²SCAN": 0.54}, "r²SCAN+rVV10": {"zero-point_energy_above_the_free_gas's_eV": 0.04, "gas's_wavenumbers_per_cm": [80, 150, 160, 210, 230, 520, 610, 1350, 2400], "gas's_bonds_Å": [1.165, 1.171], "nearest_contacts_Å": "O···H 2.27, O···H 2.28, O···H 2.37, O···H 2.59, C···C 2.70, C···C 2.81", "gas's_Bader_charge": -0.07, "from_its_centre_to_the_untouched_film's_nearest_atom_Å": 2.05, "film's_largest_move_Å": "H 0.24", "film's_strain_energy_eV": 0.11, "film's_bonds_changed": "none", "gas's_atoms_from_its_centre_Å": "C 0.01 -0.01 0.00; O -0.04 0.41 -1.09; O 0.03 -0.41 1.09", "film's_atoms_within_4_Å_of_that_centre": "H -0.08 1.85 1.30; C -2.29 -1.12 -0.87; C 2.45 1.19 0.72; C 2.78 0.81 -0.55; C 0.95 -2.35 -1.62; C -2.72 -1.27 0.40; C 0.53 2.75 1.35; C 1.12 -2.92 -0.24; H -1.63 0.08 2.71; C -1.61 -2.41 -1.35; C -0.32 -2.32 -2.18; C 3.12 -0.61 -0.51; C -2.88 0.11 -1.42; H 1.19 0.04 3.01; C 3.08 -1.03 0.78; C 0.04 -3.31 0.45; C -1.33 -3.12 0.00; C 2.91 0.14 1.74; C 2.06 2.55 1.11; C -0.17 3.32 -1.00; H -1.18 3.10 -1.34; H -2.66 0.55 -2.39; C 0.87 3.03 -1.82; H 0.34 1.58 3.31; H -0.14 0.37 -3.67; C 2.13 -1.84 -2.40; C -2.51 -2.65 0.91; C -3.73 0.63 -0.50; C -3.73 -0.22 0.75; C 0.08 3.84 0.40; C 2.25 -0.08 3.15; C 3.06 1.84 -1.63; H 0.40 3.16 2.35"}}, "cell 5": {"energy_above_the_free_gas_eV": {"r²SCAN+rVV10": -0.52, "rev-vdW-DF2": -0.45, "PBE0-D3(BJ)": -0.42, "r²SCAN": -0.15}, "r²SCAN+rVV10": {"zero-point_energy_above_the_free_gas's_eV": 0.02, "gas's_wavenumbers_per_cm": [60, 60, 70, 80, 110, 630, 630, 1350, 2400], "gas's_bonds_Å": [1.168, 1.17], "nearest_contacts_Å": "O···H 2.45, O···H 2.51, O···H 2.54, O···H 2.56, O···H 2.64, O···H 2.68", "gas's_Bader_charge": -0.04, "from_its_centre_to_the_untouched_film's_nearest_atom_Å": 2.8, "film's_largest_move_Å": "H 0.14", "film's_strain_energy_eV": 0.01, "film's_bonds_changed": "none", "gas's_atoms_from_its_centre_Å": "C 0.00 0.00 0.00; O 0.22 -0.91 -0.70; O -0.22 0.91 0.70", "film's_atoms_within_4_Å_of_that_centre": "H -0.58 -2.37 1.40; H -0.69 -0.25 -2.88; H -0.71 -0.36 2.87; H 2.60 0.44 -1.45; H 0.84 0.99 -2.75; H 1.82 2.33 1.06; H -1.88 1.90 -1.76; H 1.02 0.83 3.12; H -2.80 2.01 0.26; H 0.37 -3.43 -0.40; H -1.77 2.18 2.41; C 2.42 -0.74 2.73; C -0.23 -3.05 2.19; H -1.99 -3.19 0.24; C 1.69 1.62 -3.00; H -1.62 -2.96 -1.78; H -0.57 1.40 3.53; C 2.94 1.06 -2.28; C 1.72 -1.91 2.95; C -0.72 -1.03 3.74; C 2.07 0.63 3.35; C -1.35 -0.52 -3.72"}}}, "notes_on_the_results": {"doubts": ["The gas broke up or bonded to the film in 65 of the learned potential's 844 relaxations to a site. Those runs are left out. Many starts force it into tight places, so that share isn't a likelihood. Such a reaction could hold it more tightly, or carry it through in another form."]}, "run_times": ["r²SCAN+rVV10 relaxation and vibrations of the free gas, in VASP (3 atoms): 608 s on 16 vCPUs (Intel Xeon).", "single points in r²SCAN+rVV10, then rev-vdW-DF2, then r²SCAN, then PBE0-D3(BJ), in VASP, 16 runs (3 to 153 atoms): 222 to 1,384 s each on 16 vCPUs (AMD EPYC, Intel Xeon).", "r²SCAN+rVV10 relaxation of the film alone, in VASP, 7 runs (150 atoms): 154 to 353 s each on 16 vCPUs (AMD EPYC).", "the search for sites and paths with the learned potential PET-MAD-S 1.6, 5 runs (153 atoms): 3,960 to 7,346 s each on 16 vCPUs (AMD EPYC).", "r²SCAN+rVV10 relaxation of the gas at a site, in VASP, 10 runs (153 atoms): 177 to 571 s each on 16 vCPUs (AMD EPYC, Intel Xeon).", "r²SCAN+rVV10 search for the saddle at a top, in VASP, 15 runs (153 atoms): 339 to 1,148 s each on 16 vCPUs (AMD EPYC, Intel Xeon).", "r²SCAN+rVV10 relaxations from both sides of the highest top, in VASP, 5 runs (153 atoms): 775 to 3,328 s each on 16 vCPUs (AMD EPYC, Intel Xeon).", "single points in r²SCAN+rVV10, in VASP, 10 runs (150 atoms): 167 to 353 s each on 16 vCPUs (AMD EPYC, Intel Xeon).", "r²SCAN+rVV10 vibrations of the gas in the held film, in VASP, 10 runs (153 atoms): 724 to 1,346 s each on 16 vCPUs (AMD EPYC, Intel Xeon)."]}